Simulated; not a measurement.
{"formula": "BaTh2NpN5", "space_group": "Immm", "property": "refractive index and optical absorption", "method": {"name": "r²SCAN by independent particles, moved to HSE06's gap, without excitons, local fields, phonons or spin–orbit coupling", "program": "dft"}, "notes": ["Optical spectrum by independent particles, in the DFT code with r²SCAN, without excitons, local fields, phonons or spin–orbit coupling. Every transition is moved up by 1.40 eV, which makes the least direct gap 1.53 eV, as in HSE06. That is also its band gap.", "The remaining notes are on the crystal's structure and ground state.", "A partly filled 5f shell has several states in r²SCAN, and a calculation can end in one that is up to 0.1 eV per atom above the lowest, with another gap and another ranking of the magnetic orders.", "The ground state's moments on neptunium are the spins alone, without the orbital moments that spin–orbit coupling brings. The real moments on neptunium, and their order, may be quite different, or they may vanish.", "r²SCAN puts the filled 5f levels of neptunium too high and the empty ones too low, so the real gap may be much wider than r²SCAN's.", "With spin–orbit coupling a gap in r²SCAN is usually too narrow, so it needn't be nearer the real one than the gap without.", "r²SCAN can choose the wrong magnetic order, or give one to a crystal that really has none."], "caution": "Some of these results are doubtful; see the notes after them.", "values": {"refractive_index_at_589_nm": null, "onset_of_direct_absorption_at_1_per_μm_eV": null}, "structure": {"cell": {"a": 4.121, "b": 6.256, "c": 12.275}, "sites": [["Ba", "2a", 0, 0, 0], ["Th", "4j", 0.5, 0, 0.2804], ["Np", "2c", 0.5, 0.5, 0], ["N", "2d", 0.5, 0, 0.5], ["N", "8l", 0, 0.229, 0.3516]], "relaxed_in": "r²SCAN", "starting_structure": "a calculated one from the Alexandria database"}, "ground_state": {"method": "r²SCAN", "program": "dft", "energy_above_hull_meV_per_atom": 22, "magnetic_order": "antiferromagnetic"}, "notes_on_the_results": {"notes": ["The unshifted direct gap is under 0.15 eV. The dipoles grow as one over that gap, and a shift doesn't shrink them, so the absorption near the edge can be far too high. So none of the figures in these notes is given as a value.", "The transition across r²SCAN's least direct gap is weak: its Kane energy 2|p|²/m is 0.20 eV, as a mean over polarisations (0.00 along a, 0.00 along b and 0.59 along c). No transition at that point up to 3.0 eV higher has a mean Kane energy of 1 eV. But absorption is strong just above that gap, from transitions at other k-points, so this one doesn't describe the edge, which is given no Kane energy.", "Averaged over polarisations, absorption reaches 1 per μm (10⁴ cm⁻¹) at 1.53 eV, which is at the band gap of 1.53 eV, and 10 per μm at 1.54 eV. At 589 nm (2.10 eV) it is 16 per μm.", "Some polarisation reaches 1 per μm at 1.53 eV, and at 1.63 eV all of them do, a spread of 0.11 eV. By axis, it is first reached at 1.62 eV along a, 1.61 eV along b and 1.53 eV along c.", "Up to 9 eV, the mean ε₂, smoothed by 0.1 eV, has peaks of 7.0 at 1.7 eV and 9.6 at 6.5 eV.", "With the ions held, the mean permittivity is 9.17 in the static limit, for a long-wave index of 3.03 and a birefringence of 0.739. At 589 nm the mean refractive index is 2.82 (3.37 along a, 2.92 along b and 2.38 along c), with a birefringence of 0.984. That photon's energy lies above the direct gap, so the index there is the real part of a complex one, and can change fast with the wavelength. The mean index doesn't rise from 656 nm to 486, where it is 3.00 and 2.43, so it has no Abbe number.", "Sunlight (AM1.5G) offers 28.1 mA/cm² above the band gap of 1.53 eV, of which a film 500 nm thick on a mirror, with no reflection at its front, absorbs 28.1. With only the radiative loss of a perfect absorber with that gap, the film's efficiency would be 31.8%.", "The shift exceeds the gap that it corrects, so the strength of the absorption near the edge is uncertain. In a magnet one shift for all transitions is crude, and those within an ion's own shell, which colour many such crystals, are missing. With Np, spin–orbit coupling could lower the edge by anything from almost nothing to about 1.2 eV, and no value from this spectrum is corrected for that. If p, d or f levels of Np form a band edge, spin–orbit coupling mixes them, which can brighten a weak or forbidden transition, though not one that parity forbids, and can shrink the spread between polarisations. r²SCAN misplaces the f levels of Np, so the transitions from or to them are unreliable.", "The order of its spins splits polarisations that the given structure makes alike, so the spread of the onsets is unsure, and the birefringence may owe something to that order."], "on_the_method": {"known_error": "Our tests don't cover a spectrum that fails its checks."}}, "run_times": {"this_property": ["HSE06 single point with band energies (18 atoms, 3×3×3 k-mesh, bands at 6 k-points, spin-polarised): 9.2 min on 16 vCPUs (Intel Xeon).", "PBEsol+U single point, 3 runs (18 atoms, 8 k-points, spin-polarised): 7 to 56 s each on 4 vCPUs (AMD EPYC), summing to 75 s.", "PBEsol+U search for the lowest filling of the orbitals (18 atoms, 8 k-points, spin-polarised, light settings): 11 s on 4 vCPUs (AMD EPYC).", "HSE06 single point with band energies, with its SCF unconverged, 2 runs (18 atoms, 3×3×3 k-mesh, bands at 6 k-points, spin-polarised): 2.9 to 3.2 min each on 16 vCPUs.", "r²SCAN single point with independent-particle optics, 2 runs (18 atoms, 180 k-points, spin-polarised): 31 s (1 k-point for the optics, 104 empty bands) and 18 min (146 empty bands, k·p interpolation between the k-points) on 16 vCPUs (AMD EPYC).", "Together these used 9.1 vCPU-hours."]}}